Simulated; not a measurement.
{"formula": "Sc3Se2S", "space_group": "Immm", "property": "surface energy and work function", "of": {"face": "(0 1 1)", "terminations": ["Se, with Sc at 0.83 Å beneath it as cut", "Sc, with S at 0.70 Å beneath it as cut"]}, "method": {"name": "r²SCAN on a slab", "program": "dft", "known_error": "In our r²SCAN tests, work functions were 0.2 eV too low on average and up to 0.7 (37 faces of 16 crystals), and five elements' mean surface energies within 21% of measurement; compounds' are untested."}, "notes": ["The surface stress is rough: in our test on one face of a metal, it went from 0.8 to 1.9 N/m with the mesh and the thickness.", "The slab's two sides differ, so its energy and stress are their means, and any pair of numbers is in the order of the terminations.", "The slab is bare and stoichiometric. A learned potential (PET-OMat) chose its cut and starting positions, from which r²SCAN relaxed it, with its middle held. A reconstruction may have been missed, and no other thickness was tried."], "structure": {"cell": {"a": 3.806, "b": 5.341, "c": 11.526}, "sites": [["Sc", "2a", 0, 0, 0], ["Sc", "4i", 0, 0, 0.3548], ["Se", "4j", 0.5, 0, 0.1719], ["S", "2d", 0.5, 0, 0.5]], "relaxed_in": "r²SCAN", "starting_structure": "a calculated one from the Alexandria database", "slab": {"atoms": 18, "thickness_A": 14.5, "surface_cell": {"a": 3.81, "b": 6.63, "gamma": 73.3}}}, "values": {"mean_surface_energy_J_per_m2": 0.98, "work_function_eV": [4.4, 3.08], "mean_tensile_surface_stress_averaged_over_directions_N_per_m": 1.2, "outer_atoms_move_out_from_slab_middle_A": [{"Se": -0.02}, {"Sc": -0.18}]}, "ground_state": {"method": "r²SCAN", "program": "dft", "energy_above_hull_meV_per_atom": 47, "magnetic_order": "none"}, "notes_on_the_results": {"notes": ["The cut breaks 16.5 Sc–Sc (3.68 Å), 16.5 Sc–Se (2.69 to 2.84 Å) and 4.1 Sc–S (2.67 Å) bonds per nm², for the two new faces together.", "Another cut of this face gives 0.99 J/m²."]}, "run_times": {"this_property": ["The learned potential PET-OMat, first guess at the structure, which DFT may not use (6 atoms): 9 s on 4 vCPUs (AMD EPYC).", "The learned potential PET-OMat, screening and relaxations of candidate slabs, 3 runs (at most 112 atoms): from 22 s (1 face) to 3.0 min (14 faces) on 16 vCPUs (AMD EPYC), summing to 4.1 min.", "r²SCAN relaxation in a fixed cell, 4 runs (cell with vacuum): from 16 s (18 atoms, 70 k-points, 5 steps) to 74 s (36 atoms, 30 k-points, 6 steps) on 16 vCPUs (AMD EPYC), summing to 2.9 min.", "r²SCAN single point, 8 runs: from 16 s (6 atoms, 1,875 k-points) to 69 s (36 atoms, 72 k-points, cell with vacuum) on 16 vCPUs (AMD EPYC), summing to 4.5 min.", "Together these used 3.1 vCPU-hours.", "These runs were for 4 cuts of its faces together."]}}